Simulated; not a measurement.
{"formula": "WSe2", "space_group": "P6_3/mmc", "property": "point defect", "of": {"defect": "Ta on W's site"}, "method": {"name": "DD-RSH-CAM supercell at one k-point, with the atoms relaxed from where r²SCAN+rVV10 left them after a search in PBEsol, and corrected for its size, with r²SCAN+rVV10's changes of energy in a larger supercell of 114 atoms", "program": "VASP 6.6.1, with our DFT code for the band gap and the permittivities, and pydefect 0.10.1 for the correction", "known_error": "Four deep acceptors' levels were 0.4 to 1.2 eV deeper than measured; those tests had no larger supercell and no relaxation in the hybrid."}, "notes": ["Charges from +1 to −1 were calculated, in a supercell of 54 atoms whose images lie 9.9 Å apart. There, at one mean-value k-point, away from Γ, VASP relaxed ten defect structures with PBEsol, and then, with r²SCAN+rVV10, the best at each charge that the defect held. A relaxation stops, often at its first step in the second functional, once it is predicted to gain under 4 meV more in the first or 8 meV in the second, and that gain is counted. One that runs out of steps may have up to 50 meV left. The size correction (after Kumagai and Oba) uses a static permittivity of 6.4 to 14.6 by axis.", "Where Ta has a partly filled d or f shell, its levels are less sure, since its starting structures and spins are r²SCAN's, and a hybrid too can misplace such a shell.", "Only the nearest neighbours are listed, so longer bonds may be left out.", "The remaining notes are on the crystal's structure and ground state.", "The gap in r²SCAN+rVV10 is typically 20 to 30% too narrow, by our tests."], "caution": "Some of these results are doubtful; see the notes after them.", "values": {"host_band_gap_eV": 1.52, "stable_charges": [0, -1], "transition_levels": [{"charges": "0/-1", "above_valence_band_eV": null, "below_conduction_band_eV": null}]}, "structure": {"cell": {"a": 3.3, "c": 13.149}, "sites": [["W", "2c", "1/3", "2/3", 0.25], ["Se", "4f", "1/3", "2/3", 0.6233]], "relaxed_in": "r²SCAN+rVV10", "starting_structure": "a measured one from the Crystallography Open Database"}, "ground_state": {"method": "r²SCAN+rVV10", "program": "our DFT code", "energy_above_hull_meV_per_atom": 0, "magnetic_order": "none"}, "notes_on_the_results": {"notes": ["VASP then relaxed the perfect cell and three of the defect's structures in DD-RSH-CAM, on the same lattice but without dispersion forces. The perfect cell's atoms moved by up to 0.02 Å, which gained 0.21 eV, and the defect's structures were given the same moves beforehand. The valence-band top is the perfect cell's highest level, moved by r²SCAN's step from its k-point to the true top. The gap of 1.52 eV is DD-RSH-CAM's by our DFT code on r²SCAN's structure, plus the 0.02 eV by which relaxing widened it at the cell's k-point. These values leave out spin–orbit coupling, which narrows the ground state's gap by 0.08 eV. DD-RSH-CAM's share of exact exchange falls from 100% at short range to 8% at long range, which is the inverse of the crystal's electronic permittivity, and is half way between at 0.4 Å. Where a band edge is made of d levels whose shell isn't full, DD-RSH-CAM's gap can be far too wide: by 1 to 3 eV in the monoxides from MnO to NiO (Liu et al., 2020, J. Phys.: Condens. Matter 32, 015502). In our tests it is 0.7 eV too wide in TiO₂, whose shell is empty, and in LiCoO₂, whose cobalt has no moment, it is 6.5 eV where HSE06 gives 4.2.", "A carrier is widely spread in the hybrid. In so small a cell its exchange with itself and the size correction then make its level too deep, so that isn't settled. In our tests such acceptors came out 0.15 to 0.35 eV deeper than measured.", "With r²SCAN+rVV10, VASP also relaxed the states that are stable or nearly so in a larger supercell, of 114 atoms whose images lie 14.4 Å apart, and corrected them likewise. That changed their energies by −0.05 eV at +1, −0.05 eV at 0 and −0.06 eV at −1. DD-RSH-CAM wasn't run in that cell, and its energies at those charges are given the same changes.", "As the Fermi level rises through the gap, the defect's charge goes from 0 to −1. (0/−1) isn't settled, and came out 0.26 eV above the valence-band top and 1.26 eV below the conduction-band bottom. No positive state was found to be stable in the gap (though the crossing (+1/0) lies only 0.05 eV inside the valence band).", "Counting from the valence-band top, the study from r²SCAN+rVV10's energies, in HSE06's gap of 1.5 eV, has (0/−1) shallow, about 0.093 eV from the valence-band top by a hydrogen-like model.", "At a charge of 0, with one unpaired electron, it has 6 Se at 2.54 Å, where W had 6 Se at 2.51 Å. At a charge of −1, it has 6 Se at 2.55 Å, where W had 6 Se at 2.51 Å.", "The defect's own relaxation in DD-RSH-CAM gained 0.00 eV at +1, 0.00 eV at 0 and 0.00 eV at −1. At a charge of 0 a carrier has a wide orbital, which in so small a cell gains up to 0.15 eV too much by exchange with itself, so it may be bound that much less.", "The following capture's numbers are only for information, and aren't settled, since its level isn't. At a charge of 0 the defect can capture an electron from the conduction-band bottom, which frees 1.26 eV. The atoms then move, by 0.5 amu^½ Å in mass-weighted distance, and give 0.01 eV to phonons, so the emission peaks at 1.25 eV. They relax too little within the cell for the phonons' energy to be told from noise, but by a classical estimate the band is 0.05 eV wide at half its height at 300 K. The two states' parabolas cross 39.2 eV up, which is the classical barrier to capture without light. Any error in DD-RSH-CAM's gap passes into these energies."]}, "run_times": {"this_property": ["Our DFT code, r²SCAN DFPT permittivity and Born charges with their ground state (6 atoms, 128 k-points, 128-point k-mesh for the density and further k-points of its own for the field's response): 41 s on 4 vCPUs (Intel Xeon).", "Our DFT code, RPA@r²SCAN dielectric matrix at one q-point with its ground state (6 atoms, 9 k-points, 1,113 empty bands, 150 eV screening cutoff): 21 s on 16 vCPUs (Intel Xeon).", "Our DFT code, DD-RSH-CAM single point (6 atoms, 128 k-points): 33 s on 16 vCPUs (Intel Xeon).", "Our DFT code, DD-RSH-CAM's screened stand-in single point with band energies (6 atoms, 128 k-points, bands at 3 k-points): 23 s on 16 vCPUs (AMD EPYC).", "Our DFT code, r²SCAN single point, 2 runs (6 atoms): 4 s (363 k-points) and 6 s (98 k-points) on 4 vCPUs.", "Our DFT code, r²SCAN single point with band energies, 3 runs (6 atoms): from 4 s (98 k-points, bands at 27 k-points) to 15 s (243 k-points, bands at 4 k-points) on 4 vCPUs, summing to 28 s.", "Our DFT code, HSE06 single point with band energies (6 atoms, 128 k-points, bands at 3 k-points): 21 s on 16 vCPUs (AMD EPYC).", "Our DFT code, r²SCAN DFPT Γ-point phonons, permittivity and Born charges with their ground state (6 atoms, 128 k-points, 128-point k-mesh for the density and further k-points of its own for the field's response): 44 s on 4 vCPUs (AMD EPYC 9R45).", "pydefect, finite-size charge corrections, 16 runs: 2 to 3 s each on 4 vCPUs, summing to 36 s.", "Its runs, timed or not, include those on the perfect crystal, and the semilocal search for the defect's structures."]}}